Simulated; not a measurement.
{"formula": "C8H16CuN8Pt", "space_group": "P-1", "property": "band gap and magnetic moments under pressure", "method": {"name": "r²SCAN+rVV10, from cells of slightly less and more volume with the shape and atoms relaxed, at 0 K", "program": "dft", "known_error": "In our tests of r²SCAN on nine mostly stiff crystals without moments, the gap's dE/d ln V was on average 1.0 eV from the measured one and its dE/dP 7 meV per GPa, though a soft crystal's error per GPa can be many times that, and those tests say nothing of a magnet's slopes."}, "notes": ["Its molecules, chains or layers are only weakly bound to one another, so the modulus, and any slope per GPa, is rough.", "The slopes leave out spin–orbit coupling, which can change them.", "The remaining notes are on the crystal's structure and ground state.", "Without a U, the gap in r²SCAN+rVV10 of a compound with moments on an open d shell can be several times too narrow.", "r²SCAN+rVV10 can choose the wrong magnetic order, or give one to a crystal that really has none."], "caution": "Some of these results are doubtful; see the notes after them.", "structure": {"cell": {"a": 6.407, "b": 6.986, "c": 8.009, "alpha": 106.79, "beta": 91.11, "gamma": 106.89}, "sites": [["Cu", "1a", 0, 0, 0], ["Pt", "1h", 0.5, 0.5, 0.5], ["C", "2i", 0.2219, 0.0623, 0.7051], ["C", "2i", 0.2942, 0.2728, 0.8469], ["C", "2i", 0.2699, 0.5836, 0.397], ["C", "2i", 0.3996, 0.2291, 0.3097], ["N", "2i", 0.1125, 0.2801, 0.9563], ["N", "2i", 0.1329, 0.6219, 0.3274], ["N", "2i", 0.1572, 0.8977, 0.7924], ["N", "2i", 0.3399, 0.0749, 0.1917], ["H", "2i", 0.0108, 0.7022, 0.1151], ["H", "2i", 0.0709, 0.7567, 0.705], ["H", "2i", 0.0774, 0.052, 0.6246], ["H", "2i", 0.1581, 0.4028, 0.0695], ["H", "2i", 0.2959, 0.8793, 0.8409], ["H", "2i", 0.3339, 0.4006, 0.7882], ["H", "2i", 0.3511, 0.0418, 0.6211], ["H", "2i", 0.4393, 0.2862, 0.9291]], "relaxed_in": "r²SCAN+rVV10", "starting_structure": "a measured one from the Crystallography Open Database"}, "values": {"gap_slope_with_pressure_meV_per_GPa": -18.9, "gap_slope_with_log_volume_eV": 0.25, "least_direct_gap_slope_with_log_volume_eV": 0.68, "log_moment_slope_with_log_volume": null, "hydrostatic_bulk_modulus_GPa": 13.3}, "ground_state": {"method": "r²SCAN+rVV10", "program": "dft", "energy_above_hull_meV_per_atom": 154, "band_gap_eV": 1.78, "band_gap_with_spin_orbit_eV": 1.77, "magnetic_order": "ferromagnetic", "kind_of_order_is_decided_in_this_method": false}, "notes_on_the_results": {"notes": ["With 2% less and more volume (steps of 0.02 in ln V), and the shape and atoms relaxed, in the same magnetic order, the pressure changes by +0.29 and −0.25 GPa, which is a bulk modulus of 13.3 GPa. Each 1% of volume changes a by 0.18%, b by 0.58% and c by 0.29%, and the angles too.", "The r²SCAN+rVV10 gap changes by −5 meV when squeezed and by +5 meV when stretched, so dE/d ln V is 0.25 eV and dE/dP is −18.9 meV per GPa.", "The least direct gap changes by −13 meV when squeezed and by +14 meV when stretched, so its dE/d ln V is 0.68 eV and its dE/dP is −51.5 meV per GPa.", "The moments are too weak for a slope, at 0.034 μB per atom. From the squeezed cell to the stretched one, the integral of the spin density's size is 0.034, 0.034 and 0.034 μB per atom.", "A slope of under 1 eV in the volume is within the method's error, so even its sign is unsure.", "The remaining notes are on the crystal's structure and ground state.", "Its volume ends 8% smaller than in the measured structure from which it began. The calculation leaves out thermal and zero-point expansion.", "The magnetic order is undecided, since the lowest states are too close to rank with confidence.", "The gap depends on the order: in r²SCAN+rVV10 and on the same k-points, another state, with opposed spins and no net moment, has a gap that is 0.06 eV wider."]}, "run_times": {"this_property": ["r²SCAN+rVV10 relaxation in a fixed cell, 11 runs (34 atoms, 120 k-points, spin-polarised): from 30 s (1 step) to 86 s (7 steps) on 16 vCPUs (AMD EPYC), summing to 11 min.", "r²SCAN+rVV10 single point with band energies, 3 runs (34 atoms, 120 k-points, spin-polarised): from 31 s (bands at 79 k-points) to 34 s (bands at 85 k-points) on 16 vCPUs (AMD EPYC), summing to 98 s.", "Together these used 3.4 vCPU-hours."]}}